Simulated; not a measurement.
{"formula": "K2PbMnBr6", "space_group": "R-3", "property": "refractive index and optical absorption", "method": {"name": "r²SCAN+U+rVV10 by independent particles, moved to HSE06's gap, without excitons, local fields, phonons or spin–orbit coupling", "program": "dft", "known_error": "We have no test on magnets, and in our tests on 54 other crystals with direct gaps over 1.2 eV, it missed the refractive index measured below the gap by 3% on average."}, "notes": ["In a magnet one shift for all transitions is crude, and those within an ion's own shell, which colour many such crystals, are missing. If p, d or f levels of Pb form a band edge, spin–orbit coupling mixes them, which can brighten a weak or forbidden transition, though not one that parity forbids.", "Spin–orbit coupling, which is left out, narrows the band gap by an estimated 0.52 eV, and may move the onsets by as much.", "The onsets share the error of HSE06's gap. In our tests on 44 magnetic insulators of 3d metals, HSE06 missed the measured gap, mostly an edge of absorption, by 0.7 eV on average, and was usually too wide.", "The remaining notes are on the crystal's structure and ground state.", "In our tests on five chlorides and bromides, the gap in r²SCAN with a U was up to 1.5 eV too narrow.", "With spin–orbit coupling a gap in r²SCAN+U+rVV10 is usually too narrow, so it needn't be nearer the real one than the gap without.", "r²SCAN+U+rVV10 can choose the wrong magnetic order, or give one to a crystal that really has none."], "caution": "Some of these results are doubtful; see the notes after them.", "values": {"refractive_index_at_long_wavelengths": 1.93, "electronic_permittivity": 3.73, "refractive_index_at_589_nm": 2.0, "refractive_index_at_589_nm_by_polarisation": {"across c": 2.02, "along c": 1.97}, "birefringence_at_long_wavelengths": 0.042, "birefringence_at_589_nm": 0.047, "abbe_number": 17, "onset_of_direct_absorption_at_1_per_μm_eV": 4.04, "onset_above_band_gap_eV": 0.17, "onset_of_direct_absorption_at_10_per_μm_eV": 4.35, "direct_absorption_at_589_nm_per_μm": 0, "efficiency_of_an_ideal_solar_cell_0.5_μm_thick_by_direct_absorption_percent": 0.0}, "structure": {"cell": {"a": 7.867, "c": 18.488}, "sites": [["K", "6c", 0, 0, 0.2729], ["Pb", "3a", 0, 0, 0], ["Mn", "3b", 0, 0, 0.5], ["Br", "18f", 0.026, 0.4196, 0.2485]], "relaxed_in": "r²SCAN+U+rVV10 (U = 1.7 eV on Mn)", "starting_structure": "a calculated one from the Alexandria database"}, "ground_state": {"method": "r²SCAN+U+rVV10", "program": "dft", "energy_above_hull_meV_per_atom": 45, "magnetic_order": "antiferromagnetic"}, "notes_on_the_results": {"notes": ["Every transition is moved up by 0.47 eV, which makes the least direct gap 3.92 eV, as in HSE06. The band gap in HSE06 is 3.88 eV, and without phonons nothing is absorbed between the two.", "The transition across r²SCAN+U+rVV10's least direct gap is forbidden or nearly so: its Kane energy 2|p|²/m is under 0.01 eV. The first transition at that point whose mean Kane energy is 1 eV or more lies 0.52 eV higher.", "The polarisations' onsets lie close together: their spread, from where one reaches 1 per μm to where all do, is 0.04 eV.", "Up to 11 eV, the mean ε₂, smoothed by 0.1 eV, has peaks of 5.9 at 5.2 eV and 4.9 at 9.0 eV.", "The order of its spins splits polarisations that the given structure makes alike, so the spread of the onsets is unsure, and the birefringence may owe something to that order."]}, "run_times": {"this_property": ["HSE06 single point with band energies (20 atoms, 12 k-points, bands at 7 k-points, spin-polarised): 41 s on 32 vCPUs (Intel Xeon).", "PBEsol+U single point (20 atoms, 4 k-points, spin-polarised): 9 s on 4 vCPUs (AMD EPYC).", "HSE06 single point (20 atoms, 12 k-points, spin-polarised): 25 s on 32 vCPUs (Intel Xeon).", "r²SCAN+U+rVV10 single point with independent-particle optics (20 atoms, 64 k-points, 213 bands, k·p interpolation between the k-points, spin-polarised): 2.8 min on 16 vCPUs (Intel Xeon).", "r²SCAN+U+rVV10 single point with independent-particle optics (20 atoms, 64 k-points, 1 k-point for the optics, 57 empty bands, spin-polarised): 1.8 min on 16 vCPUs (Intel Xeon).", "Together these used 1.8 vCPU-hours."]}}